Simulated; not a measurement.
{"series": "infrared bands: abstraction by a radical, as the site's atoms change (reaction: H(g) + Cl* → HCl(g); crystal: Si; face: (001)-2×1; cover of the other sites: Cl)", "what_changes": "the site's atoms", "about": "These values are gathered from the members' own records, and the series may have further members that aren't given here. A pair of members is compared in the methods that have both. The methods disagree on it if two put it in opposite orders, each by more than any stated margin, and it's otherwise too close to tell if one is within that margin. Signs are counted likewise. A percentage is null where the mean size is within the margin. Agreement between methods doesn't show that they're right.", "quantities": [{"quantity": "the harmonic wavenumber of the highest heavy-atom stretch of Hal on A, before the step, in cm⁻¹", "methods_and_checks": ["Plane-wave PAW DFT on slabs in VASP 6.6.1, with each method's force constants at its own minimum, for the atoms around the named group alone. In the quantity's name, M stands for an added group's central atom, A for one of the face's own atoms other than C, N, O or a chalcogen, and Hal for a halogen. A mean is over r²SCAN+rVV10's modes of that motion, by our code's assignment, whatever their phase or intensity, so neither it nor a highest mode need be where a member's band peaks. The other methods' modes are matched to those. Anharmonicity, which these values lack, lowers a stretch of H by about 4%, or more if it's hydrogen-bonded. Against 31 measured bands of groups on semiconductors, r²SCAN+rVV10's wavenumbers (with anharmonicity for stretches of H, and otherwise harmonic) are a median 0.6% off, or 12 cm⁻¹, with 12 too high. 30 are within 6%, and the worst is 7% off. Of 23 differences of 20 cm⁻¹ or more between like bands, 23 have the right sign, and their median error is 30%. That passed our marks, which were a median of 2.5%, nine in ten within 6%, four signs in five, and differences to 50%."], "members": [{"member": "at a surface Ge atom next to Ge", "note": "Here it's the highest heavy-atom stretch of Cl on Ge.", "r²SCAN+rVV10": 405.0, "rev-vdW-DF2": 386.0, "PBEsol": 396.0}, {"member": "at a surface Ge atom next to Si", "note": "Here it's the highest heavy-atom stretch of Cl on Ge.", "r²SCAN+rVV10": 399.0, "rev-vdW-DF2": 383.0, "PBEsol": 392.0}, {"member": "at a surface Si atom", "note": "Here it's the highest heavy-atom stretch of Cl on Si.", "r²SCAN+rVV10": 549.0, "rev-vdW-DF2": 528.0, "PBEsol": 540.0}], "agreement": {"margin": 10.0, "all methods": {"on_each_member's_sign": {"agree": 3, "disagree": 0}, "on_each_pair's_order": {"agree": 2, "disagree": 0, "too_close_to_tell": 1}}, "rev-vdW-DF2 against r²SCAN+rVV10": {"on_each_member's_sign": {"agree": 3, "disagree": 0}, "on_each_pair's_order": {"agree": 2, "disagree": 0, "too_close_to_tell": 1}, "mean_difference": -18.7, "mean_absolute_difference_as_percent_of_the_mean_size": 4.1, "mean_absolute_difference_in_changes_between_members_as_percent_of_their_mean_size": 3.3}, "PBEsol against r²SCAN+rVV10": {"on_each_member's_sign": {"agree": 3, "disagree": 0}, "on_each_pair's_order": {"agree": 2, "disagree": 0, "too_close_to_tell": 1}, "mean_difference": -8.33, "mean_absolute_difference_as_percent_of_the_mean_size": 1.8, "mean_absolute_difference_in_changes_between_members_as_percent_of_their_mean_size": 1.3}}}]}